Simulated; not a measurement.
{"formula": "V5Sb4", "space_group": "I4/m", "property": "surface energy and work function", "of": {"face": "(1 1 0)", "termination": "Sb, with V at 0.35 Å beneath it as cut"}, "method": {"name": "r²SCAN on a slab", "program": "dft", "known_error": "In our r²SCAN tests on four faces of Fe and Ni, work functions were 0.25 to 1.0 eV too low, and Fe's mean surface energy matched measurement; other magnets' are untested."}, "notes": ["Those differ slightly, which adds to the error of any difference between the runs, and can by itself fail a check.", "The slab was started in the crystal's magnetic order, and no other was tried at the face.", "The surface stress is rough: in our test on one face of a metal, it went from 0.8 to 1.9 N/m with the mesh and the thickness.", "The moments are sizes, for each element's outermost atoms, however deep those lie. Each is within a sphere whose radius is about 0.4 of its atom's shortest bond, so a change in that bond at the face changes the value by that alone.", "The cut breaks 7.8 V–Sb (2.72 Å) bonds per nm², for the two new faces together.", "The slab is bare and stoichiometric. A learned potential (PET-OMat) chose its cut and starting positions, from which r²SCAN relaxed it. A reconstruction may have been missed, and no other thickness was tried.", "The values leave out spin–orbit coupling.", "The remaining notes are on the crystal's structure and ground state.", "r²SCAN can give a metal moments that are too large, or that the real one lacks, and can choose the wrong order.", "r²SCAN's large moments on V made several metals' volumes over 5% too large in our tests."], "caution": "The crystal's structure or ground state is in some doubt; see the notes after the results.", "structure": {"cell": {"a": 10.223, "c": 3.531}, "sites": [["V", "2a", 0, 0, 0], ["V", "8h", 0.31, 0.3916, 0], ["Sb", "8h", 0.0695, 0.2779, 0]], "relaxed_in": "r²SCAN", "starting_structure": "a calculated one from the Materials Project", "slab": {"atoms": 18, "thickness_A": 14.5, "surface_cell": {"a": 3.53, "b": 7.44, "gamma": 76.3}}}, "values": {"surface_energy_J_per_m2": 0.55, "work_function_eV": 4.57, "tensile_surface_stress_averaged_over_directions_N_per_m": 0.5, "outer_atoms_move_out_from_slab_middle_A": {"Sb": 0.05}, "moment_within_spheres_of_topmost_atoms_μB": {"V": 2.05}, "their_moment_within_spheres_in_the_crystal_μB": {"V": 1.86}}, "ground_state": {"method": "r²SCAN", "program": "dft", "energy_above_hull_meV_per_atom": 65, "magnetic_order": "ferrimagnetic"}, "notes_on_the_results": {"notes": ["The remaining notes are on the crystal's structure and ground state.", "Against the structure on which the magnetic orders were first compared, the lowest one's relaxation strains the crystal by up to 2.4% and shifts atoms by up to 0.08 Å."]}, "run_times": {"this_property": ["The learned potential PET-OMat, first guess at the structure, which DFT may not use (9 atoms): 13 s on 4 vCPUs (AMD EPYC).", "The learned potential PET-OMat, screening and relaxations of candidate slabs, 3 runs (at most 96 atoms): from 44 s (1 face) to 4.1 min (14 faces) on 16 vCPUs (AMD EPYC), summing to 5.8 min.", "r²SCAN relaxation in a fixed cell, 2 runs (spin-polarised, cell with vacuum): 57 s (18 atoms, 55 k-points, 5 steps) and 2.4 min (27 atoms, 44 k-points, 8 steps) on 16 vCPUs (AMD EPYC).", "r²SCAN single point, 6 runs (spin-polarised): from 62 s (9 atoms, 1,152 k-points) to 3.1 min (36 atoms, 64 k-points, cell with vacuum) on 16 vCPUs (AMD EPYC), summing to 9.8 min.", "r²SCAN relaxation in a fixed cell (36 atoms, 33 k-points, spin-polarised, cell with vacuum, 5 steps): 27 min on 16 vCPUs (AMD EPYC).", "Together these used 12 vCPU-hours.", "These runs were for 3 cuts of its faces together."]}}